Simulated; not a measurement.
{"formula": "SrNi(SeO4)2", "space_group": "R-3", "property": "phonon spectrum", "method": {"name": "harmonic phonons by finite displacements in r²SCAN+U", "program": "The DFT code for the forces and phonopy 4.13 for the interpolation, with our own scripts for the force constants and sums", "known_error": "In our tests of r²SCAN on magnetic insulators, mostly with a U, the highest optical frequency at Γ, without any longitudinal shift, was typically 1% from the measured one and at worst 35% (17 crystals), and the entropy, which lacks the spins' part, up to 22% too low (4)."}, "notes": ["The force constants are from frozen waves at 4 distinct wavevectors, on a superlattice that is at least 9 Å across.", "The LO–TO splitting is from Born charges and ε∞ found by perturbation theory with PBEsol+U, on the crystal as relaxed in PBEsol+U, with a U of 6.2 eV on Ni, so the longitudinal modes and the highest frequency are less sure than the rest.", "The optical frequencies at Γ are without the shift of the longitudinal modes.", "On a superlattice under 10 Å across the displacements may be off by 5% or more, since it has few of the long waves on which they rest.", "The sums over the modes are given whether or not the crystal survives to each temperature, and leave out anharmonicity, thermal expansion and the spins' part.", "An instability between the calculated wavevectors could be missed, as could a weak one to a uniform strain.", "The Debye temperature is that of a Debye spectrum with the same mean frequency, and can lie far from the usual one, which rests on the sound waves.", "The dispersion's lines are in the reciprocal axes of the conventional cell, and run from Γ up to the wave that doubles the primitive cell. A point with * is interpolated, which is least sure for the lowest branches, and can make a real mode imaginary. At ζ = 0 the longitudinal modes have their shift for that direction. On a superlattice under 10 Å across, a low mode with * can be off by half or more, as one was in our test of HfVGe.", "Wavevectors q are in the reciprocal axes of the conventional cell.", "The remaining notes are on the crystal's structure and ground state.", "In our tests on oxides of divalent Mn or Ni, the gap in r²SCAN with a U was mostly too narrow, by up to 1.8 eV.", "r²SCAN+U can choose the wrong magnetic order, or give one to a crystal that really has none."], "caution": "The crystal's structure or ground state is in some doubt; see the notes after the results.", "values": {"has_imaginary_modes": false, "highest_frequency_cm-1": 914, "optical_frequencies_at_gamma_cm-1": [83, 83, 103, 121, 121, 132, 132, 158, 202, 202, 211, 230, 230, 300, 305, 340, 340, 371, 371, 406, 439, 445, 445, 448, 448, 828, 836, 848, 848, 850, 850, 855, 894], "highest_longitudinal_frequency_at_gamma_cm-1": 907, "frequencies_at_zone_boundary_cm-1": {"q = (0, 1/2, 1)": [48, 69, 75, 90, 107, 113, 122, 141, 148, 175, 178, 188, 192, 193, 223, 231, 246, 293, 342, 360, 361, 377, 402, 419, 447, 465, 470, 473, 828, 831, 852, 855, 855, 860, 877, 914], "q = (0, 0, 3/2)": [60, 60, 63, 63, 73, 104, 104, 104, 161, 161, 162, 170, 170, 225, 237, 237, 297, 306, 353, 353, 364, 364, 436, 436, 441, 456, 456, 460, 835, 836, 848, 848, 851, 851, 894, 907], "q = (1/2, 0, 1/2)": [63, 70, 86, 91, 99, 118, 133, 144, 154, 160, 170, 186, 192, 193, 211, 242, 244, 297, 345, 346, 368, 373, 410, 418, 454, 456, 458, 488, 830, 831, 852, 855, 863, 863, 873, 909]}, "dispersion_cm-1": {"(ζ, 0, 0)": {"ζ = 0": [0, 0, 0, 83, 103, 104, 121, 132, 132, 133, 158, 202, 202, 211, 230, 251, 300, 305, 340, 348, 371, 371, 406, 439, 445, 445, 448, 486, 827, 836, 848, 848, 850, 855, 894, 907], "ζ = 3/4*": [47, 55, 80, 92, 105, 110, 116, 126, 143, 162, 167, 174, 192, 215, 224, 232, 275, 296, 347, 356, 363, 371, 408, 428, 446, 454, 458, 485, 829, 832, 849, 853, 857, 862, 880, 911], "ζ = 3/2": [48, 69, 75, 90, 107, 113, 122, 141, 148, 175, 178, 188, 192, 193, 223, 231, 246, 293, 342, 360, 361, 377, 402, 419, 447, 465, 470, 473, 828, 831, 852, 855, 855, 860, 877, 914]}, "(ζ, ζ, 0)": {"ζ = 0": [0, 0, 0, 83, 103, 104, 121, 132, 132, 133, 158, 202, 202, 211, 230, 251, 300, 305, 340, 348, 371, 371, 406, 439, 445, 445, 448, 486, 827, 836, 848, 848, 850, 855, 894, 907], "ζ = 1/3*": [49, 80, 81, 99, 101, 118, 119, 144, 150, 172, 178, 183, 186, 192, 200, 239, 272, 273, 345, 353, 366, 370, 411, 412, 452, 461, 465, 483, 831, 831, 853, 855, 863, 866, 870, 908], "ζ = 1/2": [48, 69, 75, 90, 107, 113, 122, 141, 148, 175, 178, 188, 192, 193, 223, 231, 246, 293, 342, 360, 361, 377, 402, 419, 447, 465, 470, 473, 828, 831, 852, 855, 855, 860, 877, 914]}, "(0, 0, ζ)": {"ζ = 0": [0, 0, 0, 83, 83, 121, 121, 132, 132, 135, 158, 202, 202, 221, 230, 230, 300, 305, 340, 340, 371, 371, 439, 445, 445, 448, 448, 458, 836, 836, 848, 848, 850, 850, 894, 903], "ζ = 3/4*": [33, 33, 43, 80, 80, 109, 109, 124, 146, 146, 160, 188, 188, 223, 234, 234, 299, 305, 345, 345, 368, 368, 439, 439, 440, 453, 453, 459, 835, 836, 848, 848, 850, 850, 894, 905], "ζ = 3/2": [60, 60, 63, 63, 73, 104, 104, 104, 161, 161, 162, 170, 170, 225, 237, 237, 297, 306, 353, 353, 364, 364, 436, 436, 441, 456, 456, 460, 835, 836, 848, 848, 851, 851, 894, 907]}}, "density_of_states": {"bin_width_cm-1": 50, "percent_of_modes": [1, 11, 12, 13, 8, 5, 4, 8, 7, 10, 0, 0, 0, 0, 0, 0, 7, 12, 3]}, "mean_frequency_cm-1": 384, "mean_frequency_by_element_cm-1": {"Sr": 88, "Ni": 214, "Se": 340, "O": 453}, "debye_temperature_of_the_mean_frequency_K": 736, "widest_gap_cm-1": 338, "branch_groups": [{"branches": 18, "range_cm-1": [0, 306], "kinetic_energy_percent": {"O": 47, "Se": 21, "Sr": 17, "Ni": 15}}, {"branches": 4, "range_cm-1": [340, 379], "kinetic_energy_percent": {"O": 94}}, {"branches": 6, "range_cm-1": [400, 489], "kinetic_energy_percent": {"O": 83, "Se": 15}}, {"branches": 2, "range_cm-1": [827, 836], "kinetic_energy_percent": {"O": 97}}, {"branches": 5, "range_cm-1": [847, 894], "kinetic_energy_percent": {"O": 80, "Se": 20}}, {"branches": 1, "range_cm-1": [903, 914], "kinetic_energy_percent": {"O": 79, "Se": 21}}], "zero_point_energy_meV_per_atom": 71.4, "vibrational_free_energy_meV_per_atom": {"50 K": 71, "100 K": 69, "200 K": 58, "298 K": 39, "600 K": -52, "1000 K": -227}, "vibrational_entropy_J_per_K_mol_atoms": {"50 K": 2.0, "100 K": 6.4, "200 K": 14.7, "298 K": 21.4, "600 K": 35.9, "1000 K": 47.8}, "isochoric_heat_capacity_J_per_K_mol_atoms": {"50 K": 4.0, "100 K": 9.0, "200 K": 15.0, "298 K": 18.4, "600 K": 22.6, "1000 K": 24.0}, "isochoric_specific_heat_at_298_K_J_per_g_K": 0.511, "mean_on_site_force_constant_N_per_m": {"Sr": 50, "Ni": 186, "Se": 941, "O": 265}, "rms_displacement_along_one_axis_at_298_K_Å": {"Sr": 0.124, "Ni": 0.082, "Se": 0.078, "O": 0.106}, "rms_displacement_along_one_axis_at_0_K_Å": {"Sr": 0.05, "Ni": 0.041, "Se": 0.036, "O": 0.062}, "rms_displacement_by_axis_at_298_K_Å": {"Sr": {"c": 0.136, "perpendicular to c": 0.117}, "Ni": {"c": 0.089, "perpendicular to c": 0.078}, "Se": {"c": 0.085, "perpendicular to c": 0.075}, "O": {"c": 0.114, "perpendicular to c": 0.102}}}, "structure": {"cell": {"a": 4.925, "c": 21.7}, "sites": [["Sr", "3a", 0, 0, 0], ["Ni", "3b", 0, 0, 0.5], ["Se", "6c", 0, 0, 0.244], ["O", "6c", 0, 0, 0.32], ["O", "18f", 0.0028, 0.3239, 0.2234]], "relaxed_in": "r²SCAN+U (U = 2.4 eV on Ni)", "starting_structure": "a calculated one from the Alexandria database"}, "ground_state": {"method": "r²SCAN+U", "program": "dft", "energy_above_hull_meV_per_atom": 48, "magnetic_order": "ferromagnetic", "kind_of_order_is_decided_in_this_method": false}, "notes_on_the_results": {"notes": ["The zone's boundary is listed only where a wave doubles the cell. The softest mode there has 54% of its kinetic energy on Sr, 20% on O and 18% on Se. Sr moves furthest.", "The forces are those of its calculated ferromagnetic order at 0 K.", "The remaining notes are on the crystal's structure and ground state.", "The magnetic order is undecided, since the lowest states are too close to rank with confidence.", "The gap depends on the order: in r²SCAN+U and on the same k-points, another state, with opposed spins and no net moment, has a gap that is 0.06 eV wider."]}, "run_times": {"this_property": ["r²SCAN+U single point (12 atoms, 128 k-points, spin-polarised): 17 s on 4 vCPUs (AMD EPYC).", "r²SCAN+U single point, 59 runs (spin-polarised): from 19 s (12 atoms, 128 k-points) to 73 s (24 atoms, 64 k-points) on 16 vCPUs, summing to 33 min.", "PBEsol+U single point, 2 runs (12 atoms, spin-polarised): 9 s (81 k-points) and 18 s (256 k-points) on 4 vCPUs (AMD EPYC).", "PBEsol+U relaxation (12 atoms, 81 k-points, spin-polarised, 5 steps): 15 s on 4 vCPUs (AMD EPYC).", "PBEsol+U single point with band energies (12 atoms, 256 k-points, bands at 69 k-points, spin-polarised): 11 s on 16 vCPUs (AMD EPYC).", "PBEsol+U single point with band energies, 2 runs (12 atoms, 256 k-points, spin-polarised): 19 s (bands at 26 k-points) and 20 s (bands at 34 k-points) on 4 vCPUs (AMD EPYC).", "PBEsol+U DFPT permittivity and Born charges with their ground state (12 atoms, 81 k-points, further k-points of its own for the field's response, spin-polarised): 19 s on 16 vCPUs (AMD EPYC).", "phonopy, phonon spectrum and thermal properties from given force constants (12 atoms): 5 s on 4 vCPUs (AMD EPYC).", "phonopy, phonon density of states from given force constants (12 atoms): 3 s on 4 vCPUs (AMD EPYC).", "phonopy, phonon dispersion from given force constants (12 atoms): 2 s on 4 vCPUs (AMD EPYC).", "Together these used 9.1 vCPU-hours."]}}